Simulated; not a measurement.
{"formula": "C28H16N4O2S2", "space_group": "P-1", "property": "orbital make-up of the electronic states", "method": {"name": "r²SCAN+rVV10, with Löwdin's projections of the states", "program": "our DFT code", "known_error": "In our tests on 61 crystals, our DFT code and VASP agreed within 0.05 eV on a centre and 1 point on a share nine times in ten, but another choice of orbitals often changes a share by 10 to 60% of itself, and typically moves a centre by 0.1 eV, or by 0.3 for an early metal's d and 0.7 for a metal's p."}, "notes": ["Our DFT code projects the states on free atoms' orbitals, made orthogonal by Löwdin's method, and our own script averages over energy, so counts and shares are approximate.", "A shell's centre is the mean energy of the middle 80% of its filled states, over all its element's atoms, and its marks are the means around their 10% and 90% points. Its count includes its share of the bonds, so a formally empty shell has one too.", "Energies are from the valence-band top, and states are counted down to −12 eV. A shell may have gaps between its marks, so its centre is a mean and needn't be a level. Weight in a distant band can pull a mark far out, and the centre too.", "The shares of the highest filled and the lowest empty state are means over any states that are degenerate with them. Those within 0.3 eV can differ, since a flatter band nearby can outweigh that state.", "The rest of the states lies in shells that aren't named, such as most elements' outer s, or in no orbital, as between the atoms."], "caution": "Some of these results are doubtful; see the notes after them.", "structure": {"cell": {"a": 7.054, "b": 8.5, "c": 9.169, "alpha": 89.71, "beta": 88.38, "gamma": 83.01}, "sites": [["C", "2i", 0.0033, 0.1069, 0.3832], ["C", "2i", 0.084, 0.8428, 0.4796], ["C", "2i", 0.0839, 0.9551, 0.3634], ["C", "2i", 0.1162, 0.304, 0.0143], ["C", "2i", 0.1688, 0.5776, 0.577], ["C", "2i", 0.1707, 0.6869, 0.4611], ["C", "2i", 0.2586, 0.632, 0.3276], ["C", "2i", 0.2586, 0.055, 0.9253], ["C", "2i", 0.305, 0.1236, 0.793], ["C", "2i", 0.3082, 0.8918, 0.9505], ["C", "2i", 0.4017, 0.0266, 0.6856], ["C", "2i", 0.4066, 0.7955, 0.8458], ["C", "2i", 0.4546, 0.8634, 0.7129], ["C", "2i", 0.4551, 0.0641, 0.5393], ["H", "2i", 0.0027, 0.1901, 0.2936], ["H", "2i", 0.017, 0.3263, 0.9248], ["H", "2i", 0.0476, 0.3508, 0.1154], ["H", "2i", 0.1501, 0.9195, 0.2589], ["H", "2i", 0.2437, 0.3619, 0.9906], ["H", "2i", 0.2668, 0.2485, 0.7712], ["H", "2i", 0.2706, 0.8416, 0.0544], ["H", "2i", 0.445, 0.6702, 0.8666], ["O", "2i", 0.1653, 0.1376, 0.0367], ["N", "2i", 0.1622, 0.4919, 0.6752], ["N", "2i", 0.3305, 0.5883, 0.2174], ["S", "2i", 0.4273, 0.2349, 0.4362]], "relaxed_in": "r²SCAN+rVV10", "starting_structure": "a measured one from the Crystallography Open Database"}, "values": {"filled_shells": {"C 2p": {"electrons_per_atom": 2.7, "centre_eV": -5.49, "lower_mark_eV": -10.0, "upper_mark_eV": -1.7}, "H 1s": {"electrons_per_atom": 0.7, "centre_eV": -6.03, "lower_mark_eV": -9.9, "upper_mark_eV": -3.3}, "O 2p": {"electrons_per_atom": 4.1, "centre_eV": -4.81, "lower_mark_eV": -8.3, "upper_mark_eV": -1.3}, "N 2p": {"electrons_per_atom": 3.5, "centre_eV": -4.14, "lower_mark_eV": -5.2, "upper_mark_eV": -2.7}, "S 3p": {"electrons_per_atom": 3.7, "centre_eV": -4.01, "lower_mark_eV": -7.7, "upper_mark_eV": -0.9}}, "shares_within_0.3_eV_of_the_valence_band_top_percent": {"C 2p": 71, "S 3p": 14, "O 2p": 10, "N 2p": 2, "H 1s": 1, "the rest": 1}, "shares_within_0.3_eV_of_the_conduction_band_bottom_percent": {"C 2p": 67, "N 2p": 23, "S 3p": 6, "O 2p": 1, "the rest": 2}, "shares_of_the_highest_filled_state_percent": {"C 2p": 53, "S 3p": 29, "O 2p": 16, "H 1s": 2, "the rest": 1}, "shares_of_the_lowest_empty_state_percent": {"C 2p": 70, "N 2p": 27, "S 3p": 1, "O 2p": 1, "the rest": 2}}, "ground_state": {"method": "r²SCAN+rVV10", "program": "our DFT code", "energy_above_hull_meV_per_atom": 319, "magnetic_order": "none"}, "notes_on_the_results": {"notes": ["What a shell has below the lowest energy that is counted, as in the 2s bands of N, O and F, is left out, so its count can be short. That limit may run through a band here, so the marks and centres of C 2p may depend on it.", "The remaining notes are on the crystal's structure and ground state.", "Its volume ends 7% smaller than in the measured structure from which it began. The calculation leaves out thermal and zero-point expansion.", "In r²SCAN+rVV10, a gap as narrow as this crystal's is often half the real one, or less."]}, "run_times": {"this_property": ["Our DFT code, r²SCAN+rVV10 single point with density of states (52 atoms, 80 k-points, 336-point k-mesh for the density of states): 83 s on 16 vCPUs (AMD EPYC)."]}}